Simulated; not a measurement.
{"formula": "CsGa(SO4)2", "space_group": "P-3", "property": "spin–orbit splittings at the band edges", "method": {"name": "r²SCAN with spin–orbit coupling", "program": "dft", "known_error": "In our tests on 11 semiconductors with no atom heavier than tellurium, r²SCAN's split-off energies were typically 5% under the measured ones (in Carrier and Wei, arXiv:cond-mat/0403409), while its gaps are usually too narrow, and its spin splittings have had only one test against measurement (Sakano et al., arXiv:1205.3005)."}, "notes": ["The bands, and so the gap, were made self-consistent with spin–orbit coupling, with no atom moved.", "The crystal has an inversion, which with time reversal keeps every level twofold, so no band's spins are split.", "The remaining notes are on the crystal's structure and ground state.", "The gap in r²SCAN is typically 20 to 30% too narrow, by our tests."], "caution": "The crystal's structure or ground state is in some doubt; see the notes after the results.", "values": {"r²SCAN_gap_without_the_coupling_eV": 5.8, "r²SCAN_gap_with_the_coupling_eV": 5.78, "valence_top_at": "A", "conduction_bottom_at": "Γ", "valence_spin_splitting_meV": 0, "valence_spin_splitting_coefficient_α_eV_Å": 0, "conduction_spin_splitting_meV": 0, "conduction_spin_splitting_coefficient_α_eV_Å": 0}, "structure": {"cell": {"a": 4.812, "c": 8.91}, "sites": [["Cs", "1a", 0, 0, 0], ["Ga", "1b", 0, 0, 0.5], ["S", "2d", "1/3", "2/3", 0.3147], ["O", "2d", "1/3", "2/3", 0.1516], ["O", "6g", 0.0657, 0.356, 0.37]], "relaxed_in": "r²SCAN", "starting_structure": "a calculated one from the Open Quantum Materials Database"}, "ground_state": {"method": "r²SCAN", "program": "dft", "energy_above_hull_meV_per_atom": 0, "magnetic_order": "none"}, "notes_on_the_results": {"notes": ["Without the coupling, neither edge is a threefold level that lies clear of the other bands, so no split-off energy is given.", "The remaining notes are on the crystal's structure and ground state.", "Learned potentials relaxed some other structures of this formula and put them higher, and DFT didn't calculate them, so one may still be lower."]}, "run_times": {"this_property": ["r²SCAN+SOC single point with band energies (12 atoms, 75 k-points, with a search for the band edges over many further k-points): 11 s on 16 vCPUs (Intel Xeon)."]}}